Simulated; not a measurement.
{"formula": "Rb2HgGa2Cl6", "space_group": "P-1", "property": "relaxed structure and formation energy", "method": {"name": "r²SCAN+rVV10", "program": "dft"}, "notes": ["The values with spin–orbit coupling rest on a further run, with no atom moved. All the others leave it out.", "The hull is built from a list of measured and predicted phases of these elements, in the same method. Most of those were relaxed by a learned potential and then loosely by DFT, which in a few left the potential's cell as it was.", "A label such as Cl1 counts that element's sites, in the structure's order.", "The formation energy is relative to bcc Rb, solid Hg, α-Ga and Cl₂ molecules.", "Our list of phases has no other structure of this formula, so none was compared.", "The gap of a halide in r²SCAN+rVV10 is typically 25 to 35% too narrow, by our tests."], "caution": "Some of these results are doubtful; see the notes after them.", "values": {"formation_energy_eV_per_atom": -1.531, "energy_above_hull_meV_per_atom": 77, "cohesive_energy_eV_per_atom": 3.02, "band_gap_eV": 3.78, "gap_is_direct": false, "least_direct_gap_eV": 3.9, "density_g_per_cm3": 3.29, "volume_Å3_per_atom": 33.17, "magnetic_order": "none", "formation_energy_with_spin_orbit_eV_per_atom": -1.522, "band_gap_with_spin_orbit_eV": 3.74, "least_direct_gap_with_spin_orbit_eV": 3.86, "dimensions_of_bonding": 3, "is_polar": false, "nearest_neighbours_Å": {"Ga–Cl": 2.22, "Rb–Cl": 3.3, "Hg–Cl": 3.35}, "neighbours": {"Rb": "7 Cl at 3.30 to 3.55 Å and 1 Hg at 3.81 Å", "Hg": "6 Cl (2 at 3.35, 2 at 3.47 and 2 at 3.70 Å) and 2 Rb at 3.81 Å [2 more Cl at 4.10 Å]", "Ga": "3 Cl (1 at 2.22, 1 at 2.24 and 1 at 2.26 Å) and 1 Ga at 2.40 Å [GaCl₃, with angles of 102, 103 and 105°]", "Cl1": "1 Ga at 2.24 Å, 2 Rb at 3.38 and 3.50 Å and 1 Hg at 3.70 Å", "Cl2": "1 Ga at 2.26 Å, 3 Rb (1 at 3.30, 1 at 3.41 and 1 at 3.46 Å) and 1 Hg at 3.35 Å", "Cl3": "1 Ga at 2.22 Å, 2 Rb at 3.37 and 3.55 Å and 1 Hg at 3.47 Å"}, "lowest_mixture_of_other_formulas": [{"formula": "RbGaCl3", "space_group": "P-1", "share_of_atoms": 0.909, "formation_energy_eV_per_atom": -1.769, "structure_is_by_analogy": true}, {"formula": "Hg", "share_of_atoms": 0.091}], "energy_above_that_mixture_meV_per_atom": 77}, "structure": {"cell": {"a": 6.547, "b": 7.987, "c": 8.83, "alpha": 83.93, "beta": 58.61, "gamma": 68.58}, "sites": [["Rb", "2i", 0.5215, 0.1973, 0.728], ["Hg", "1a", 0, 0, 0], ["Ga", "2i", 0.1777, 0.3621, 0.4184], ["Cl", "2i", 0.2313, 0.2415, 0.1766], ["Cl", "2i", 0.1366, 0.1363, 0.5971], ["Cl", "2i", 0.564, 0.3626, 0.3269]], "relaxed_in": "r²SCAN+rVV10", "before_relaxation": {"source": "a calculated one from the Alexandria database", "space_group": "P-1", "cell": {"a": 7.643, "b": 8.447, "c": 8.626, "alpha": 86.64, "beta": 63.95, "gamma": 66.02}, "sites": [["Rb", "2i", 0.4082, 0.2728, 0.7182], ["Hg", "1a", 0, 0, 0], ["Ga", "2i", 0.1498, 0.3772, 0.3914], ["Cl", "2i", 0.1092, 0.3526, 0.1513], ["Cl", "2i", 0.1995, 0.1187, 0.4975], ["Cl", "2i", 0.4739, 0.3822, 0.3033]]}}, "notes_on_the_results": {"notes": ["DFT reaches this structure both by itself and after a learned potential has taken the relaxation's first steps. No distortion of lower symmetry was looked for, except any that an order of spins or orbitals brings, so the crystal may be unstable against one.", "The crystal's relaxation moved far from the starting structure.", "Through its 6 Cl, Hg shares corners with 6 Ga. Through its 3 Cl, Ga shares corners with 3 Hg. That count leaves out Rb.", "No moments survive from a start with parallel spins.", "The band gap is indirect, from Γ to a point near k = (−0.21, 0.02, 0.08). The least direct gap lies at Γ. Here k is in the reciprocal axes of the conventional cell."], "on_the_method": {"known_error": "On compounds with a large volume per atom in our tests, it missed measured formation enthalpies by 0.06 eV per atom and volumes by 1.7% on average. Its competing phases and elements may have used any of our builds. Put on one zero, their energies agreed within 0.13 meV per atom in nine of ten, but about one magnetic run in fifty ended in another state."}}, "run_times": {"relaxation_and_ground_state": ["The learned potential PET-MAD, first guess at the structure, which DFT may not use (11 atoms): 11 s on 4 vCPUs (Intel Xeon).", "r²SCAN+rVV10 single point, 3 runs (11 atoms): from 7 s (120 k-points) to 11 s (3×3×3 k-mesh, spin-polarised) on 16 vCPUs, summing to 29 s.", "r²SCAN+rVV10 single point (11 atoms, 18 k-points): 9 s on 4 vCPUs (Intel Xeon).", "r²SCAN+rVV10 relaxation, 4 runs (11 atoms): from 4 s (36 k-points, 2 steps) to 10 s (36 k-points, 12 steps) on 16 vCPUs, summing to 30 s.", "r²SCAN+rVV10 single point with band energies, 3 runs (11 atoms, 36 k-points): from 3 s (bands at 15 k-points) to 17 s (bands at 69 k-points) on 16 vCPUs, summing to 34 s.", "r²SCAN+rVV10+SOC single point with band energies (11 atoms, 18 k-points, bands at 14 k-points): 24 s on 16 vCPUs (Intel Xeon).", "Together these used 33 vCPU-minutes."]}}